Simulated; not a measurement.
{"formula": "YAg3S3", "space_group": "R-3", "property": "lattice thermal conductivity", "of": {"temperature_K": 600}, "method": {"name": "the phonons' Boltzmann equation with three-phonon, four-phonon and isotope scattering, and wave-like tunnelling between branches, on forces from r²SCAN", "program": "The DFT code, phono3py 4.13 and FourPhonon 1.3, with our own scripts for the force constants", "known_error": "In our tests near 300 K, some in PBEsol, crystals that were too anharmonic for this method or had imaginary modes came out at 0.3 to 4 times the measured value."}, "notes": ["The crystal is taken as perfectly ordered, and any mixing of its elements on one kind of site, as in a solid solution, would usually lower the conductivity, and greatly if their masses differ widely.", "Wavevectors q are in the reciprocal axes of the conventional cell.", "The remaining notes are on the crystal's structure and ground state.", "r²SCAN puts Cu's and Ag's filled d levels too high, so such a compound's gap is typically 0.6 to 1.1 eV too narrow, and can close."], "caution": "Some of these results are doubtful; see the notes after them.", "structure": {"cell": {"a": 7.231, "c": 19.926}, "sites": [["Ag", "18f", 0.0065, 0.2448, 0.1162], ["Y", "6c", 0, 0, 0.3368], ["S", "18f", 0.0065, 0.388, 0.9207]], "relaxed_in": "r²SCAN", "starting_structure": "a calculated one from the Alexandria database"}, "values": {"conductivity_W_per_m_K": null}, "ground_state": {"method": "r²SCAN", "program": "dft", "energy_above_hull_meV_per_atom": 31, "magnetic_order": "none"}, "notes_on_the_results": {"notes": ["The conductivity isn't settled, since in displacements as large as thermal motion's at 600 K the cubic forces are 37.3% of the harmonic ones, and we trust force constants of the lattice at rest only up to 30%. The fitted force constants give no imaginary phonon.", "Its phonons' widths are on average 67.7% of their frequencies, counting none as over 100%, where we trust this perturbation theory only up to 8%. Without four-phonon scattering, whose calculated rates are unsure once they are so high, the mean width would be 43.9%. The solution itself came to 0.28 W/(m K), as a mean over directions. That and the figures below may be far off, and count as no values. In our tests, crystals that were too anharmonic mostly came out at 0.4 to 0.9 times their measured conductivities, but CuI at 4 times. The force constants were fitted to the forces in 100 randomly displaced supercells, with Born charges found by perturbation theory with r²SCAN.", "By direction, the solution came to 0.31 W/(m K) in the plane of a and b, and 0.24 along c.", "The heat capacity is 1.90 MJ/(m³ K). In displacements as large as classical thermal motion's, the cubic forces are 37% of the harmonic ones. The strongest bonds set that figure, which says little of a loosely held atom. Over all the modes, most of which carry little heat, the phonons' widths are on average 67.7% of their frequencies, and would be 43.9% without four-phonon scattering. Four-phonon collisions make 48% of the scattering of those that carry the heat.", "Half of the heat is carried by phonons below 104 cm⁻¹, and nine tenths below 271, in a spectrum that reaches 309 and whose widest gap runs from 184 to 223. Half is carried by free paths of over 0.07 nm, in modes that hold 9.2% of the heat capacity. Half is carried by phonons that are faster than 0.98 km/s, and half by those that live longer than 0.08 ps. These medians follow whichever modes still carry the heat, so more scattering can raise them.", "By frequency, in steps of 50 cm⁻¹ from zero, the shares of the heat are 26, 22, 17, 5, 10 and 18%, with 1% above 300. By branch, counted from the lowest at each wavevector, the first 6 carry 6, 11, 4, 1, 1 and 0%, and the other 36 together 77%.", "These are the 8 modes with the largest shares of the heat on this mesh of 729 wavevectors, each with its number of equivalent wavevectors, its frequency, speed and lifetime, and their joint share: branch 2 at q = (1/9, 0, 0), ×6, 12 cm⁻¹, 2.0 km/s, 1.1 ps, 4.6%; branch 3 at q = (0, 0, 1/3), ×2, 20 cm⁻¹, 3.4 km/s, 0.60 ps, 2.5%; branch 2 at q = (0, 1/9, 1/3), ×6, 14 cm⁻¹, 1.6 km/s, 0.69 ps, 1.7%; branch 2 at q = (1/9, 0, 1/3), ×6, 14 cm⁻¹, 1.6 km/s, 0.55 ps, 1.2%; branch 1 at q = (0, 1/9, 1/3), ×6, 11 cm⁻¹, 1.8 km/s, 0.39 ps, 1.2%; branch 1 at q = (1/9, 0, 0), ×6, 6 cm⁻¹, 1.3 km/s, 0.41 ps, 0.8%; branch 1 at q = (1/9, 0, 1/3), ×6, 14 cm⁻¹, 1.9 km/s, 0.18 ps, 0.6%; branch 2 at q = (1/9, 0, 2/3), ×6, 18 cm⁻¹, 1.9 km/s, 0.23 ps, 0.6%. The modes nearest Γ also stand for the longer waves that the mesh misses, so their shares, and those of the lowest frequencies, depend on the mesh. The four-phonon rates are sampled at random, so the lifetime and share of a mode that is scattered mostly that way can be far off.", "It would be 9% higher without four-phonon scattering, the same with one isotope of each element, and the same by relaxation times. Tunnelling between modes gives 93% of it, or 0.26 W/(m K), which is left out of the shares of the heat above. In grains of 100 nm, whose walls scatter every phonon, it is 0.28 W/(m K), or 100% as much. That includes 0.26 W/(m K) of tunnelling, which was calculated again with the walls' scattering added to the modes' widths. Of the heat in those grains, tunnelling aside, half is carried below 104 cm⁻¹ and nine tenths below 271, and the lowest three branches carry 20%. With tunnelling, the conductivity within such a grain is 0.31 W/(m K) along a, 0.31 along b and 0.24 along c. Tunnelling isn't calculated again for the mean values without four-phonon scattering and with one isotope of each element, but is held at 0.26 W/(m K).", "By the fitted force constants, the lowest optical mode at Γ is 26 cm⁻¹, with 93% of its kinetic energy on Ag; and the lowest mode of the waves that double the cell, at q = (0, 0, 3/2), is 12 cm⁻¹, with 78% of its kinetic energy on Ag and 13% on S. Under 40 cm⁻¹ the fit can be off by tens of cm⁻¹, and can hide a weak instability. A mode can be low because its atoms are heavy, so these shares needn't show which atom is held most loosely.", "At 600 K its phonons are strongly damped. Heat then also shifts their frequencies, which is left out, and can change the value by a third or more.", "A separate calculation of its harmonic spectrum, by frozen waves, found no imaginary mode at its own wavevectors.", "The remaining notes are on the crystal's structure and ground state.", "The crystal's relaxation moved far from the starting structure."]}, "run_times": {"this_property": ["Drawing of randomly displaced supercells: 1 s on 4 vCPUs (AMD EPYC).", "r²SCAN single point, 104 runs: from 9 s (42 atoms, 12 k-points) to 30 s (70 atoms, 12 k-points) on 16 vCPUs, summing to 29 min.", "r²SCAN DFPT permittivity and Born charges with their ground state (14 atoms, 4×4×4 k-mesh, further k-points of its own for the field's response): 62 s on 16 vCPUs (AMD EPYC).", "phono3py and FourPhonon, phonon Boltzmann transport with three-phonon scattering and randomly sampled four-phonon processes, after a fit of force constants to given forces (14 atoms, 729 three-phonon q-points): 10 min on 16 vCPUs (AMD EPYC).", "Together these used 11 vCPU-hours."]}}